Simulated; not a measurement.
{"formula": "Li2ZnGe", "space_group": "P6_3/mmc", "property": "electric field gradients and quadrupole couplings", "method": {"name": "r²SCAN", "program": "dft", "known_error": "In our tests on 74 crystals, 83 quadrupole couplings of various elements lay typically 10% from the measured ones, and within 25% four times in five, though small ones can be far off."}, "notes": ["The gradients are for atoms at rest. Vzz is the tensor's principal value of largest size. A coupling is the size of eQVzz/h, for the isotope's tabulated quadrupole moment Q (Stone, IAEA, INDC(NDS)-0833, 2021)."], "caution": "Some of these results are doubtful; see the notes after them.", "structure": {"cell": {"a": 4.254, "c": 8.253}, "sites": [["Li", "4f", "1/3", "2/3", 0.5834], ["Zn", "2b", 0, 0, 0.25], ["Ge", "2c", "1/3", "2/3", 0.25]], "relaxed_in": "r²SCAN", "starting_structure": "a calculated one from the Materials Project"}, "values": {"sites": {"Li": {"Vzz_1e21_V_per_m2": -0.02}, "Zn": {"Vzz_1e21_V_per_m2": 10.3, "asymmetry": 0.0, "Vzz_axis": "along c", "isotope": "67Zn", "quadrupole_coupling_size_MHz": 30.5, "highest_NQR_line_MHz": 9.14}, "Ge": {"Vzz_1e21_V_per_m2": -0.53, "asymmetry": 0.0, "isotope": "73Ge", "quadrupole_coupling_size_MHz": 2.53, "highest_NQR_line_MHz": 0.422}}}, "ground_state": {"method": "r²SCAN", "program": "dft", "energy_above_hull_meV_per_atom": 0, "magnetic_order": "none"}, "notes_on_the_results": {"notes": ["At Li and Ge, a coarser mesh of k-points may change the gradient by up to a quarter, or by 0.04 × 10²¹ V/m² where it is small.", "At Li the asymmetry comes out as 0.00, and 7Li's coupling and highest NQR line as 0.02 and 0.01 MHz. Only Vzz is given as a value, and it shows only that the gradient is near zero, since in a metal so small a one may be mostly the k-mesh's noise.", "The remaining notes are on the crystal's structure and ground state.", "The crystal's relaxation began in space group P-3m1 with 16 atoms in the primitive cell, and ended within 0.03 Å of the higher symmetry of space group P6_3/mmc."]}, "run_times": {"this_property": ["r²SCAN single point with electric field gradients (8 atoms, 3,610 k-points): 7 s on 16 vCPUs (AMD EPYC).", "r²SCAN single point with electric field gradients (8 atoms, 1,800 k-points): 12 s on 4 vCPUs (AMD EPYC).", "Together these used 2.7 vCPU-minutes."]}}